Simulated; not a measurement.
{"formula": "Na6VBr6Cl2", "space_group": "Fm-3m", "property": "effective masses", "method": {"name": "r²SCAN+U+rVV10 without spin–orbit coupling or phonons, as the bare bands' conductivity masses, averaged over each edge's carriers at 300 K", "program": "The DFT code and BoltzTraP2 26.3.1"}, "notes": ["The distance to the next band is the least at one k-point, among the states within 0.1 eV of the edge.", "The masses are averaged over magnetic domains.", "The moments are held in their order, which a real crystal may have lost at 300 K. Another order, even of nearly the same energy, can halve or double a heavy mass.", "These masses can depend strongly on the U, and with the same U two codes differed by a quarter in one of our tests. Real carriers in such a crystal may hop as small polarons, which are left out.", "The remaining notes are on the crystal's structure and ground state.", "In our tests on five chlorides and bromides, the gap in r²SCAN with a U was up to 1.5 eV too narrow.", "r²SCAN+U+rVV10 can choose the wrong magnetic order, or give one to a crystal that really has none."], "caution": "Some of these results are doubtful; see the notes after them.", "structure": {"cell": {"a": 11.509}, "sites": [["Na", "24d", 0, 0.25, 0.25], ["V", "4a", 0, 0, 0], ["Br", "24e", 0.233, 0, 0], ["Cl", "8c", 0.25, 0.25, 0.25]], "relaxed_in": "r²SCAN+U+rVV10 (U = 1 eV on V)", "starting_structure": "a calculated one, made by putting other elements into a structure from the Materials Project or the Crystallography Open Database and relaxing it with the learned potential PET-OMat"}, "values": {"electron_mass_mₑ": 2.4, "electron_density_of_states_mass_mₑ": 2.5, "effective_density_of_conduction_states_at_300_K_per_cm3": 9.7e+19, "distance_to_the_next_conduction_band_of_its_spin_eV": 0.09, "hole_mass_mₑ": 20, "hole_density_of_states_mass_mₑ": 11, "effective_density_of_valence_states_at_300_K_per_cm3": 9e+20, "distance_to_the_next_valence_band_of_its_spin_eV": 0.0}, "ground_state": {"method": "r²SCAN+U+rVV10", "program": "dft", "energy_above_hull_meV_per_atom": 18, "magnetic_order": "antiferromagnetic", "kind_of_order_is_decided_in_this_method": false}, "notes_on_the_results": {"notes": ["The magnetic cell is twice as large as the crystal's primitive cell. That folds the bands, so the next band can be the same one, brought from another wavevector.", "The remaining notes are on the crystal's structure and ground state.", "The magnetic order is undecided, since the lowest states are too close to rank with confidence. The spins lie 8.1 Å or more apart and hardly couple, so they would be paramagnetic at all but the lowest temperatures.", "The gap depends on the order: in r²SCAN+U+rVV10 and on the same k-points, another state, with a net moment of 3.0 μB per formula unit, has a gap that is 0.08 eV narrower."], "on_the_method": {"known_error": "We have no test on magnets or on bands as narrow as its holes', whose masses depend strongly on the functional and the U, and whose real carriers often hop as small polarons."}}, "run_times": {"this_property": ["r²SCAN+U+rVV10 single point with band energies, 6 runs (30 atoms, 64 k-points, spin-polarised): from 19 s (bands at 1 k-point) to 6.2 min (bands at 320 k-points) on 16 vCPUs (Intel Xeon), summing to 14 min.", "BoltzTraP2, band interpolation and Boltzmann transport (30 atoms, 12 bands, 160 irreducible k-points): 3 s on 4 vCPUs (Intel Xeon).", "Together these used 3.7 vCPU-hours."]}}